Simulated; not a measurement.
{"formula": "NiRuZnGa", "space_group": "Pmmm", "property": "Mössbauer parameters", "of": {"nucleus": "99Ru"}, "method": {"name": "r²SCAN", "program": "dft", "known_error": "In our tests its isomer shifts missed 11 measured ones by 0.06 mm/s on average, of a range of 1.9."}, "notes": ["The parameters are for atoms at rest. Velocities are for the γ ray of 89.4 keV. The coupling is eQVzz, for the excited level's tabulated quadrupole moment Q of +231 mb (Stone, IAEA, INDC(NDS)-0833, 2021).", "The isomer shift is against Ru metal, from the density at the nucleus by a straight line that is fitted to the measured shifts of 11 sites. Four of those are complex ions, which we calculated in salts of our own choice. We haven't compared this nucleus's calculated couplings with measured ones."], "structure": {"cell": {"a": 3.098, "b": 4.01, "c": 4.073}, "sites": [["Ni", "1a", 0, 0, 0], ["Ru", "1g", 0, 0.5, 0.5], ["Zn", "1f", 0.5, 0.5, 0], ["Ga", "1d", 0.5, 0, 0.5]], "relaxed_in": "r²SCAN", "starting_structure": "a calculated one from the Alexandria database"}, "values": {"sites": {"Ru": {"isomer_shift_mm_per_s": -0.56, "quadrupole_coupling_mm_per_s": 0.16, "Vzz_1e21_V_per_m2": 2.01, "asymmetry": 0.02, "Vzz_axis": "along b"}}}, "ground_state": {"method": "r²SCAN", "program": "dft", "energy_above_hull_meV_per_atom": 8, "magnetic_order": "none"}, "notes_on_the_results": {"notes": ["By Löwdin's projections, Ru's d orbitals hold 7.75 electrons, and dxy + dx²−y² − (dxz + dyz)/2 − dz² is +0.06, with z along the axis of Vzz. These counts move charge from anions to cations, so they compare only between sites with like neighbours, and to about 0.03 electron. A positive imbalance makes Vzz more positive, but uneven p orbitals, which aren't counted, often outweigh it."]}, "run_times": {"this_property": ["r²SCAN single point with electric field gradients, 2 runs (4 atoms): 15 s (7,448 k-points) and 35 s (19,760 k-points) on 16 vCPUs (AMD EPYC).", "r²SCAN single point (4 atoms, 4,224 k-points): 45 s on 4 vCPUs (AMD EPYC).", "Together these used 16 vCPU-minutes."]}}